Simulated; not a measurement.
{"formula": "C6H6KNaO7", "space_group": "P-1", "property": "spin–orbit splittings at the band edges", "method": {"name": "r²SCAN with spin–orbit coupling", "program": "dft", "known_error": "In our tests on 11 semiconductors with no atom heavier than tellurium, r²SCAN's split-off energies were typically 5% under the measured ones (in Carrier and Wei, arXiv:cond-mat/0403409), while its gaps are usually too narrow, and its spin splittings have had only one test against measurement (Sakano et al., arXiv:1205.3005)."}, "notes": ["The bands, and so the gap, were made self-consistent with spin–orbit coupling, with no atom moved.", "The crystal has an inversion, which with time reversal keeps every level twofold, so no band's spins are split.", "Coordinates of k are in the reciprocal axes of the conventional cell.", "The remaining notes are on the crystal's structure and ground state.", "The gap in r²SCAN+rVV10 is typically 20 to 30% too narrow, by our tests."], "caution": "The crystal's structure or ground state is in some doubt; see the notes after the results.", "values": {"r²SCAN_gap_without_the_coupling_eV": 5.17, "r²SCAN_gap_with_the_coupling_eV": 5.17, "valence_top_at": "near k = (0.17, 0.58, 0.25)", "conduction_bottom_at": "zone-boundary point k = (0.5, 0.5, 0)", "valence_spin_splitting_meV": 0, "valence_spin_splitting_coefficient_α_eV_Å": 0, "conduction_spin_splitting_meV": 0, "conduction_spin_splitting_coefficient_α_eV_Å": 0}, "structure": {"cell": {"a": 5.808, "b": 8.194, "c": 10.039, "alpha": 72.94, "beta": 76.57, "gamma": 71.22}, "sites": [["K", "2i", 0.1904, 0.2036, 0.7125], ["Na", "2i", 0.2645, 0.8768, 0.5531], ["H", "1a", 0, 0, 0], ["H", "1h", 0.5, 0.5, 0.5], ["H", "2i", 0.0928, 0.5966, 0.6584], ["H", "2i", 0.2002, 0.3861, 0.0022], ["H", "2i", 0.412, 0.6375, 0.8305], ["H", "2i", 0.3655, 0.558, 0.0981], ["H", "2i", 0.4351, 0.2019, 0.0668], ["C", "2i", 0.0892, 0.1518, 0.107], ["C", "2i", 0.2143, 0.3456, 0.2229], ["C", "2i", 0.2431, 0.275, 0.0933], ["C", "2i", 0.2517, 0.1899, 0.354], ["C", "2i", 0.4079, 0.533, 0.3073], ["C", "2i", 0.4046, 0.451, 0.1916], ["O", "2i", 0.0259, 0.5385, 0.7525], ["O", "2i", 0.0421, 0.8975, 0.7818], ["O", "2i", 0.1114, 0.1044, 0.9919], ["O", "2i", 0.0817, 0.1971, 0.4588], ["O", "2i", 0.3541, 0.6947, 0.2919], ["O", "2i", 0.4451, 0.0663, 0.349], ["O", "2i", 0.4796, 0.419, 0.4222]], "relaxed_in": "r²SCAN+rVV10", "starting_structure": "a measured one from the Crystallography Open Database"}, "ground_state": {"method": "r²SCAN+rVV10", "program": "dft", "energy_above_hull_meV_per_atom": 121, "magnetic_order": "none"}, "notes_on_the_results": {"notes": ["Without the coupling, neither edge is a threefold level that lies clear of the other bands, so no split-off energy is given.", "The remaining notes are on the crystal's structure and ground state.", "Its volume ends 5% smaller than in the measured structure from which it began."]}, "run_times": {"this_property": ["r²SCAN single point, 2 runs (42 atoms): 10 s (24 k-points) and 21 s (105 k-points) on 16 vCPUs (AMD EPYC).", "r²SCAN single point with band energies, 3 runs (42 atoms, 24 k-points): from 13 s (bands at 30 k-points) to 20 s (bands at 75 k-points) on 16 vCPUs (AMD EPYC), summing to 52 s.", "r²SCAN+SOC single point with band energies (42 atoms, 24 k-points, with a search for the band edges over many further k-points): 29 s on 16 vCPUs (AMD EPYC).", "Together these used 30 vCPU-minutes."]}}